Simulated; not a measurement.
{"formula": "Mn7AuN2", "space_group": "P4/mmm", "property": "relaxed structure and formation energy", "method": {"name": "r²SCAN", "program": "dft", "known_error": "On magnetic metals in our tests, it missed measured formation enthalpies by 0.08 eV per atom and volumes by 2% on average. Its competing phases and elements may have used any of our builds. Put on one zero, their energies agreed within 0.13 meV per atom in nine of ten, but about one magnetic run in fifty ended in another state."}, "notes": ["A learned potential took the relaxation's first steps, and DFT finished it. No distortion of lower symmetry was looked for, except any that an order of spins or orbitals brings, so the crystal may be unstable against one.", "The values with spin–orbit coupling rest on a further run, with no atom moved and the spins started along c. All the others leave it out.", "The hull is built from a list of measured and predicted phases of these elements, in the same method. Most of those were relaxed by a learned potential and then loosely by DFT, which in a few left the potential's cell as it was.", "In our tests the cohesive energies of 22 transition metals missed by 0.4 eV per atom on average, and a compound carries its elements' errors in proportion.", "The states at the Fermi level are averaged over about 0.1 eV.", "A label such as Mn1 counts that element's sites, in the structure's order.", "The formation energy is relative to antiferromagnetic δ-Mn (lower in r²SCAN than its usual form), fcc Au and N₂ molecules.", "Our list of phases has no other structure of this formula, so none was compared.", "r²SCAN can give a metal moments that are too large, or that the real one lacks, and can choose the wrong order.", "r²SCAN's large moments on Mn made several metals' volumes over 5% too large in our tests."], "values": {"formation_energy_eV_per_atom": -0.414, "energy_above_hull_meV_per_atom": 0, "cohesive_energy_eV_per_atom": 3.97, "band_gap_eV": 0.0, "states_at_fermi_level_per_eV_per_atom": 0.28, "unenhanced_sommerfeld_coefficient_mJ_per_K2_per_mol_of_atoms": 0.67, "density_g_per_cm3": 7.93, "volume_Å3_per_atom": 12.76, "magnetic_order": "ferrimagnetic", "kind_of_order_is_decided_in_this_method": true, "net_moment_μB_per_formula_unit": 16.92, "formation_energy_with_spin_orbit_eV_per_atom": -0.421, "band_gap_with_spin_orbit_eV": 0.0, "states_at_fermi_level_with_spin_orbit_per_eV_per_atom": 0.29, "dimensions_of_bonding": 3, "is_polar": false, "nearest_neighbours_Å": {"Mn–N": 1.99, "Mn–Mn": 2.82, "Mn–Au": 2.83}, "neighbours": {"Mn1": "2 N at 1.99 Å (180° apart) and 12 Mn (8 at 2.82 and 4 at 2.83 Å)", "Mn2": "2 N at 2.00 Å (180° apart), 4 Au at 2.83 Å and 8 Mn at 2.83 Å", "Mn3": "12 Mn (8 at 2.82 and 4 at 2.83 Å) [cuboctahedron]", "Mn4": "2 N at 2.00 Å (180° apart), 10 Mn (4 at 2.82 and 6 at 2.83 Å) and 2 Au at 2.83 Å", "Au": "12 Mn at 2.83 Å [cuboctahedron]", "N": "6 Mn (1 at 1.99 and 5 at 2.00 Å) [NMn₆ octahedron]"}, "shortest_distances_of_other_pairs_Å": {"Au–Au": 4.0}, "lowest_mixture_of_other_formulas": [{"formula": "Mn4N", "space_group": "Pm-3m", "share_of_atoms": 0.5, "formation_energy_eV_per_atom": -0.31, "structure_is_from": "the Materials Project"}, {"formula": "Mn3AuN", "space_group": "Pm-3m", "share_of_atoms": 0.5, "formation_energy_eV_per_atom": -0.504, "structure_is_from": "the Materials Project"}], "energy_above_that_mixture_meV_per_atom": -7}, "structure": {"cell": {"a": 3.996, "c": 7.992}, "sites": [["Mn", "1a", 0, 0, 0], ["Mn", "1b", 0, 0, 0.5], ["Mn", "1c", 0.5, 0.5, 0], ["Mn", "4i", 0, 0.5, 0.2484], ["Au", "1d", 0.5, 0.5, 0.5], ["N", "2g", 0, 0, 0.2492]], "relaxed_in": "r²SCAN", "before_relaxation": {"source": "a calculated one, made by putting other elements into a structure from the Materials Project or the Crystallography Open Database and relaxing it with the learned potential PET-OMat", "space_group": "P4/mmm", "cell": {"a": 3.831, "c": 7.809}, "sites": [["Mn", "1a", 0, 0, 0], ["Mn", "1b", 0, 0, 0.5], ["Mn", "1c", 0.5, 0.5, 0], ["Mn", "4i", 0, 0.5, 0.2234], ["Au", "1d", 0.5, 0.5, 0.5], ["N", "2g", 0, 0, 0.2463]]}}, "notes_on_the_results": {"notes": ["Its electrons could fill whole bands, but these overlap the next by at least 1.30 eV."]}, "run_times": {"relaxation_and_ground_state": ["r²SCAN single point, 34 runs (10 atoms, spin-polarised): from 13 s (72 k-points) to 51 s (720 k-points) on 4 vCPUs (AMD EPYC), summing to 15 min.", "r²SCAN single point, 8 runs (20 atoms, spin-polarised, light settings): from 16 s (196 k-points) to 35 s (200 k-points) on 16 vCPUs (AMD EPYC), summing to 3.1 min.", "r²SCAN relaxation, 8 runs (spin-polarised): from 13 s (10 atoms, 294 k-points, 6 steps) to 33 s (10 atoms, 294 k-points, 8 steps) on 16 vCPUs (AMD EPYC), summing to 2.9 min.", "r²SCAN single point with band energies (10 atoms, 648 k-points, bands at 178 k-points, spin-polarised): 16 s on 16 vCPUs (AMD EPYC).", "r²SCAN single point with density of states (10 atoms, 144 k-points, 1,152-point k-mesh for the density of states, spin-polarised): 13 s on 16 vCPUs (AMD EPYC).", "r²SCAN+SOC single point with density of states (10 atoms, 144 k-points, 1,152-point k-mesh for the density of states): 31 s on 16 vCPUs (AMD EPYC).", "Together these used 2.8 vCPU-hours."]}}